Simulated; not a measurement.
{"reaction": "SnMe3(CH2SiMe3) → SnMe3 + CH2SiMe3", "what": "Loss of CH2SiMe3 from trimethyl(trimethylsilylmethyl)tin as a radical, in the gas", "ligands": {"Me": "methyl", "CH2SiMe3": "trimethylsilylmethyl"}, "about": "Each species is calculated as one uncharged molecule in vacuum, in its lowest form found, whatever its form in a real solid, liquid or vapour. Molecules are chosen to fill series, and some have never been made.", "series": ["Loss of CH2SiMe3 from MMe3(CH2SiMe3) as a radical, in the gas", "Loss of X from SnMe3X as a radical, in the gas"], "method": {"program": "The DFT code, in Gaussian basis sets, with all electrons and scalar relativity (X2C).", "structures": "Shapes, conformers and spins were searched with the learned potential OrbMol-v2. The lowest few of each spin were then relaxed in PBE0-D3(BJ), which also gave the harmonic vibrations. That used x2c-TZVPPall on C and H, and the energies' basis on other atoms.", "energies": "Single points on those structures, each with a search for lower electronic states, in x2c-TZVPPall (quadruple zeta from K on) with added diffuse functions, and with no counterpoise correction. Open shells are unrestricted, and so is a singlet where that lowers it. Each species has the spin that is lowest in ωB97M-V, which is the main method. ωB97M(2) is a double hybrid.", "CCSD(T)": "On restricted Hartree–Fock orbitals, in x2c-TZVPPall, plus MP2's change on going to x2c-QZVPPall with added diffuse functions. Hf to Hg instead have cc-pwCVTZ-PP and cc-pwCVQZ-PP, with core potentials. The valence is correlated, with any shells just under it, and the rest is frozen. It isn't extrapolated to a complete basis.", "thermal_terms": "An ideal gas at 1 bar, of rigid rotors with PBE0-D3(BJ)'s unscaled harmonic vibrations. The entropy of modes under about 100 cm⁻¹ is damped by Grimme's formula. Only one conformer counts, so entropies and free energies of floppy molecules are rough. All the methods share these terms, and the spin–orbit shift.", "charges_and_bond_orders": "Intrinsic charges and spin populations come from the DFT code's own form of intrinsic atomic orbitals, and bond orders are Wiberg–Mayer indices in similar orbitals.", "spin_orbit_coupling": "Its shift is that of self-consistent two-component PBE0, in a triple-zeta basis with spin–orbit core potentials on heavy atoms. A light degenerate radical has its first-order lowering instead, and a free F, Cl or Br atom has its hydride's shift plus that lowering (an atom's from the DFT code's built-in PBE atom)."}, "check_against_measurements": "On 36 measured main-group bond enthalpies (nearly all to H, halogens or alkyls, and none of them to Ga or In), ωB97M-V is off by a mean of 10 kJ/mol (3.1%), and passes the marks that were set beforehand. Its changes between like molecules are 18% off, and 40 of the 40 clear ones have the right sign. The other methods' mean errors are PBE0-D3(BJ) 4.7% on 39, r²SCAN-D4 5.4% on 39, ωB97M(2) 3.3%, CCSD(T) 3.3% on 38. Cases that the two ωB97M functionals were probably fitted to don't count for those.", "check_of_the_search": "Of 139 random reactions that were searched again, with 2.5 times the effort and other random starts, 0 of 263 species and 2 of 32 saddles came out over 4 kJ/mol lower. The largest fall in a barrier was 41 kJ/mol (13%). The reaction enthalpies moved by a mean of 0.1 kJ/mol (0.04%). That leaves out 1 whose repeat hadn't ended.", "products_less_reactants": {"enthalpy_at_298_K_kJ_per_mol": {"ωB97M-V": 297.3, "PBE0-D3(BJ)": 287.5, "r²SCAN-D4": 267.6, "ωB97M(2)": 302.7, "CCSD(T)": 300.5}, "agreement": "The 5 values agree on its sign. They span 35 kJ/mol, or 12% of ωB97M-V's.", "its_parts_kJ_per_mol": {"ωB97M-V electronic energy": 309.3, "spin–orbit shift": -0.3, "PBE0-D3(BJ) zero-point energy": -14.0, "heating to 298 K": 2.4}, "PBE0-D3(BJ)_entropy_at_298_K_J_per_mol_K": 198, "ωB97M-V_Gibbs_energy_at_1_bar_kJ_per_mol": {"298 K": 238, "500 K": 197, "700 K": 156}, "D3(BJ)_dispersion's_part_of_PBE0's_value_kJ_per_mol": 20.0}, "the_broken_bond_in_PBE0-D3(BJ)": {"ligand": "CH2SiMe3", "distances_Å": {"Sn–C": 2.155}, "bond_order": 0.85, "relaxed_force_constant_N_per_m": 202, "ligand's_intrinsic_charge_e": -0.29, "ligand's_Bader_charge_e": -0.4, "electronic_energy_to_part_the_unrelaxed_fragments_kJ_per_mol": 336, "their_relaxation_afterwards_kJ_per_mol": {"the rest": -1, "the ligand": -37}}, "ceilings_on_the_rate": {"method": "A rough ceiling, as no path was searched: the equilibrium constant, times the rate at which the two products would rejoin if every collision of hard spheres 5 Å across did so, and at most kT/h. A barrier to rejoining, a change of spin or the need to line up makes the real rate lower, perhaps by powers of ten. It's the forward rate alone, in the high-pressure limit, so a small molecule at a reactor's pressure can be far slower, and a surface far faster. The rates aren't checked against measurements, and an error of 10 kJ/mol changes one 8-fold at 300 °C. The methods share their entropies, whose error can be tenfold too, and isn't in the spread.", "200 °C": {"log10_of_the_rate_per_s": {"ωB97M-V": -12.7, "PBE0-D3(BJ)": -11.6, "r²SCAN-D4": -9.4, "ωB97M(2)": -13.3, "CCSD(T)": -13.0}, "spread_across_methods_in_powers_of_ten": 3.9, "in_ωB97M-V": {"set_by": "the products' parting", "ΔH_kJ_per_mol": 296, "log10_of_the_prefactor_of_exp(−ΔH/RT)_per_s": 20.1}}, "300 °C": {"log10_of_the_rate_per_s": {"ωB97M-V": -6.9, "PBE0-D3(BJ)": -6.0, "r²SCAN-D4": -4.2, "ωB97M(2)": -7.4, "CCSD(T)": -7.2}, "spread_across_methods_in_powers_of_ten": 3.2, "in_ωB97M-V": {"set_by": "the products' parting", "ΔH_kJ_per_mol": 296, "log10_of_the_prefactor_of_exp(−ΔH/RT)_per_s": 20.0}}, "400 °C": {"log10_of_the_rate_per_s": {"ωB97M-V": -2.9, "PBE0-D3(BJ)": -2.2, "r²SCAN-D4": -0.6, "ωB97M(2)": -3.3, "CCSD(T)": -3.2}, "spread_across_methods_in_powers_of_ten": 2.7, "in_ωB97M-V": {"set_by": "the products' parting", "ΔH_kJ_per_mol": 295, "log10_of_the_prefactor_of_exp(−ΔH/RT)_per_s": 19.9}}}, "species": [{"species": "SnMe3(CH2SiMe3)", "name": "trimethyl(trimethylsilylmethyl)tin", "formula": "C7H20SiSn", "spin": "singlet", "starts_relaxed": {"by the learned potential": 32, "by DFT, until clearly higher": 3}, "in_PBE0-D3(BJ)": {"bonds_to_the_centre": [{"ligand": "Me", "count": 3, "distances_Å": {"Sn–C": 2.151}, "bond_order": 0.87, "relaxed_force_constant_N_per_m": 210, "ligand's_intrinsic_charge_e": -0.3}, {"ligand": "CH2SiMe3", "count": 1, "distances_Å": {"Sn–C": 2.155}, "bond_order": 0.85, "relaxed_force_constant_N_per_m": 202, "ligand's_intrinsic_charge_e": -0.29}], "angles_degrees": {"C–Sn–C": [109, 112]}, "centre's_charge_e": {"intrinsic": 1.18, "Bader": 1.61}, "dipole_moment_D": 0.19, "highest_filled_level_eV": -7.29, "orbital_gap_eV": 6.9, "zero_point_energy_kJ_per_mol": 644.4, "entropy_at_298_K_J_per_mol_K": 563, "strongest_harmonic_infrared_bands_[cm⁻¹,km/mol]": [[778, 224], [850, 159], [872, 141], [1012, 102], [1270, 82]], "atoms_Å": "Sn 0.000 0.000 0.000; C 1.249 -0.165 1.743; H 1.292 -1.206 2.065; H 2.262 0.173 1.527; H 0.847 0.435 2.560; C 0.865 -1.141 -1.602; H 1.877 -0.795 -1.811; H 0.267 -1.032 -2.508; H 0.903 -2.197 -1.337; C -1.942 -0.792 0.468; H -2.387 -0.237 1.295; H -2.601 -0.714 -0.397; H -1.865 -1.841 0.755; C 2.775 2.206 -1.307; Si 1.306 3.116 -0.572; C 1.032 4.695 -1.551; C 1.682 3.566 1.210; C -0.222 2.045 -0.643; H 2.567 1.879 -2.329; H 3.655 2.853 -1.338; H 3.037 1.322 -0.722; H 0.828 4.474 -2.601; H 1.911 5.343 -1.510; H 0.182 5.257 -1.158; H 2.563 4.208 1.270; H 1.872 2.679 1.818; H 0.846 4.106 1.660; H -1.019 2.496 -0.045; H -0.591 1.993 -1.673"}}, {"species": "SnMe3", "name": "trimethyltin", "formula": "C3H9Sn", "spin": "doublet", "⟨S²⟩_in_ωB97M-V": 0.752, "starts_relaxed": {"by the learned potential": 16, "by DFT, until clearly higher": 1}, "in_PBE0-D3(BJ)": {"bonds_to_the_centre": [{"ligand": "Me", "count": 3, "distances_Å": {"Sn–C": 2.164}, "bond_order": 0.91, "relaxed_force_constant_N_per_m": 194, "ligand's_intrinsic_charge_e": -0.28}], "angles_degrees": {"C–Sn–C": [108]}, "centre's_charge_e": {"intrinsic": 0.84, "Bader": 1.14}, "centre's_intrinsic_spin_population": 0.81, "dipole_moment_D": 0.38, "highest_filled_level_eV": -5.3, "orbital_gap_eV": 2.93, "zero_point_energy_kJ_per_mol": 280.2, "entropy_at_298_K_J_per_mol_K": 373, "strongest_harmonic_infrared_bands_[cm⁻¹,km/mol]": [[513, 70], [776, 134], [3052, 39], [3145, 23], [3166, 16]], "atoms_Å": "Sn 0.000 0.000 0.000; C 1.465 -0.328 1.559; H 2.473 -0.183 1.174; H 1.284 0.391 2.361; H 1.377 -1.337 1.961; C -1.965 -0.223 0.880; H -2.063 0.494 1.698; H -2.096 -1.230 1.273; H -2.740 -0.026 0.140; C 0.196 2.050 -0.667; H -0.552 2.279 -1.426; H 0.046 2.709 0.191; H 1.188 2.225 -1.080"}}, {"species": "CH2SiMe3", "name": "trimethylsilylmethyl radical", "formula": "C4H11Si", "smiles": "[CH2][Si](C)(C)C", "spin": "doublet", "⟨S²⟩_in_ωB97M-V": 0.753}], "run_times": ["search over shapes, conformers and spins, with the learned potential OrbMol-v2, 3 runs (13 to 29 atoms): 24 to 392 s each on 4 vCPUs (AMD EPYC).", "PBE0-D3(BJ) relaxations and vibrations, in the DFT code (29 atoms): 287 s on 16 vCPUs (AMD EPYC).", "single points in four functionals, with PBE0's charges and bond orders, in the DFT code (29 atoms): 156 s on 16 vCPUs (AMD EPYC).", "PBE0-D3(BJ) relaxations and vibrations, in the DFT code, 2 runs (13 to 16 atoms): 125 to 248 s each on 4 vCPUs (AMD EPYC).", "single points in four functionals, with PBE0's charges and bond orders, in the DFT code, 2 runs (13 to 16 atoms): 102 to 114 s each on 4 vCPUs (AMD EPYC).", "PBE0 single points without and with spin–orbit coupling, in the DFT code (29 atoms): 32 s on 8 vCPUs (AMD EPYC).", "CCSD(T) in a triple-zeta basis, and MP2 in a quadruple-zeta one, in the DFT code (29 atoms): 33 s on one H200.", "PBE0 single points without and with spin–orbit coupling, in the DFT code, 2 runs (13 to 16 atoms): 35 to 94 s each on 4 vCPUs (AMD EPYC).", "CCSD(T) in a triple-zeta basis, and MP2 in a quadruple-zeta one, in the DFT code, 2 runs (13 to 16 atoms): 183 to 222 s each on 16 vCPUs (AMD EPYC).", "PBE0-D3(BJ) single points of the two unrelaxed fragments, in the DFT code (13 atoms): 8 s on 8 vCPUs (AMD EPYC)."]}